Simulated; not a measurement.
{"formula": "YAsO4", "space_group": "I4_1/amd", "property": "point defect", "of": {"defect": "interstitial H"}, "method": {"name": "DD-RSH-CAM supercell at one k-point, with the atoms held where r²SCAN left them after a search in PBEsol, and corrected for its size", "program": "VASP 6.6.1, with our DFT code for the band gap and the permittivities, and pydefect 0.10.1 for the correction"}, "notes": ["Charges from +1 to −1 were calculated, in a supercell of 48 atoms whose images lie 9.5 Å apart. There, at one mean-value k-point, away from Γ, VASP relaxed ten defect structures with PBEsol, and then, with r²SCAN, the best at each charge that the defect held. A relaxation stops, often at its first step in the second functional, once it is predicted to gain under 4 meV more in the first or 8 meV in the second, and that gain is counted. One that runs out of steps may have up to 50 meV left. The size correction (after Kumagai and Oba) uses a static permittivity of 8.9 to 10.2 by axis.", "VASP then ran DD-RSH-CAM on four of the defect's structures and on the perfect cell, with the atoms held. Those are the states that were stable in r²SCAN or might become so, and the hybrid hasn't tested any other charge. The valence-band top is the perfect cell's highest level, moved by r²SCAN's step from its k-point to the true top, and the gap of 8.2 eV is DD-RSH-CAM's by our DFT code. DD-RSH-CAM's share of exact exchange falls from 100% at short range to 30% at long range, which is the inverse of the crystal's electronic permittivity, and is half way between at 0.3 Å.", "Only its likeliest places were calculated, so a lower one may have been missed. Only the nearest neighbours are listed, so longer bonds may be left out.", "In our tests on nine oxides of Zn, Cd or main-group metals, DD-RSH-CAM's gap was always wider than the measured one, by 0.7 eV on average. So this gap may be too wide, and levels may lie nearer one edge or both than is given.", "The remaining notes are on the crystal's structure and ground state.", "The gap in r²SCAN is typically 20 to 30% too narrow, by our tests."], "caution": "Some of these results are doubtful; see the notes after them.", "values": {"host_band_gap_eV": 8.15, "stable_charges": [1, -1], "transition_levels": [{"charges": "+1/-1", "above_valence_band_eV": 5.65, "below_conduction_band_eV": 2.5}]}, "structure": {"origin_choice": 2, "cell": {"a": 7.067, "c": 6.297}, "sites": [["Y", "4a", 0, 0.75, 0.125], ["As", "4b", 0, 0.25, 0.375], ["O", "16h", 0, 0.0686, 0.2008]], "relaxed_in": "r²SCAN", "starting_structure": "a calculated one from the Materials Project"}, "ground_state": {"method": "r²SCAN", "program": "our DFT code", "energy_above_hull_meV_per_atom": 0, "magnetic_order": "none"}, "notes_on_the_results": {"notes": ["As the Fermi level rises through the gap, the defect's charge goes from +1 to −1. (+1/−1) lies 5.65 eV above the valence-band top and 2.50 eV below the conduction-band bottom. It takes more than one electron at once (negative U), and there the charge 0 lies 0.28 eV higher.", "Counting from the valence-band top, the study from r²SCAN's energies, in HSE06's gap of 6.1 eV, has (+1/−1) at 4.11 eV. That puts (+1/−1) 2.01 eV below HSE06's conduction-band bottom.", "At a charge of +1, it has 1 O at 1.04 Å. At a charge of −1, it has 1 O at 0.98 Å, and one O atom has moved 0.9 Å towards it.", "At a charge of −1, DD-RSH-CAM leaves a force of 1.5 eV/Å, net of any in the perfect cell, on an atom, so that state might gain up to some tenths of an eV by relaxing.", "In r²SCAN the lowest state at a charge of −1 came from the proton's own structure, and lies 0.72 eV below the best from the other starting structures. From +1 to that state the H stays bonded to O, and one As–O bond lengthens from 1.79 to 2.37 Å."], "on_the_method": {"known_error": "This sort of defect wasn't checked systematically, but donors' levels deeper than 0.1 eV were 0.4 eV from measured ones on average, and anion vacancies' 0.2 eV."}}, "run_times": {"this_property": ["Our DFT code, r²SCAN DFPT permittivity and Born charges with their ground state (12 atoms, 4×4×4 k-mesh, further k-points of its own for the field's response): 17 s on 4 vCPUs (AMD EPYC).", "Our DFT code, RPA@r²SCAN dielectric matrix at one q-point with its ground state (12 atoms, 4 k-points, 656 empty bands, 150 eV screening cutoff): 18 s on 16 vCPUs (Intel Xeon).", "Our DFT code, DD-RSH-CAM single point (12 atoms, 32 k-points): 10 s on 16 vCPUs (AMD EPYC).", "Our DFT code, DD-RSH-CAM's screened stand-in single point with band energies (12 atoms, 32 k-points, bands at 2 k-points): 24 s on 16 vCPUs (Intel Xeon).", "Our DFT code, r²SCAN single point (12 atoms, 4×4×4 k-mesh): 3 s on 4 vCPUs (Intel Xeon 6975P-C).", "Our DFT code, HSE06 single point with band energies (12 atoms, 32 k-points, bands at 2 k-points): 23 s on 16 vCPUs (AMD EPYC).", "Our DFT code, r²SCAN single point with band energies (12 atoms, 5×5×5 k-mesh, bands at 4 k-points): 7 s on 4 vCPUs (AMD EPYC).", "Our DFT code, r²SCAN DFPT Γ-point phonons, permittivity and Born charges with their ground state (12 atoms, 4×4×4 k-mesh, further k-points of its own for the field's response): 17 s on 16 vCPUs (AMD EPYC).", "pydefect, finite-size charge corrections, 14 runs: 2 to 3 s each on 4 vCPUs (AMD EPYC), summing to 34 s.", "Its runs, timed or not, include those on the perfect crystal, and the semilocal search for the defect's structures."]}}